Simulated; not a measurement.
{"formula": "MnPd7As2Te2", "space_group": "I4/mmm", "property": "relaxed structure and formation energy", "method": {"name": "r²SCAN", "program": "dft", "known_error": "On magnetic metals in our tests, it missed measured formation enthalpies by 0.08 eV per atom and volumes by 2% on average. Its competing phases and elements may have used any of our builds. Put on one zero, their energies agreed within 0.13 meV per atom in nine of ten, but about one magnetic run in fifty ended in another state."}, "notes": ["A learned potential took the relaxation's first steps, and DFT finished it. No distortion of lower symmetry was looked for, except any that an order of spins or orbitals brings, so the crystal may be unstable against one.", "The values with spin–orbit coupling rest on a further run, with no atom moved and the spins started along c. All the others leave it out.", "The hull is built from a list of measured and predicted phases of these elements, in the same method. Most of those were relaxed by a learned potential and then loosely by DFT, which in a few left the potential's cell as it was.", "In our tests the cohesive energies of 22 transition metals missed by 0.4 eV per atom on average, and a compound carries its elements' errors in proportion.", "The states at the Fermi level are averaged over about 0.1 eV.", "A label such as Pd1 counts that element's sites, in the structure's order.", "Our list of phases has no other structure of this formula, so none was compared.", "r²SCAN can give a metal moments that are too large, or that the real one lacks, and can choose the wrong order."], "caution": "Some of these results are doubtful; see the notes after them.", "structure": {"cell": {"a": 3.934, "c": 29.289}, "sites": [["Mn", "2a", 0, 0, 0], ["Pd", "2b", 0, 0, 0.5], ["Pd", "4e", 0, 0, 0.2997], ["Pd", "8g", 0, 0.5, 0.0676], ["As", "4e", 0, 0, 0.3829], ["Te", "4e", 0, 0, 0.2073]], "relaxed_in": "r²SCAN", "before_relaxation": {"source": "a calculated one from the Alexandria database", "space_group": "I4/mmm", "cell": {"a": 3.956, "c": 29.639}, "sites": [["Mn", "2a", 0, 0, 0], ["Pd", "2b", 0, 0, 0.5], ["Pd", "4e", 0, 0, 0.3], ["Pd", "8g", 0, 0.5, 0.0671], ["As", "4e", 0, 0, 0.3832], ["Te", "4e", 0, 0, 0.2083]]}}, "values": {"formation_energy_eV_per_atom": -0.375, "energy_above_hull_meV_per_atom": 45, "cohesive_energy_eV_per_atom": 3.89, "band_gap_eV": 0.0, "states_at_fermi_level_per_eV_per_atom": 0.38, "unenhanced_sommerfeld_coefficient_mJ_per_K2_per_mol_of_atoms": 0.89, "density_g_per_cm3": 8.83, "volume_Å3_per_atom": 18.89, "magnetic_order": "ferromagnetic", "kind_of_order_is_decided_in_this_method": false, "net_moment_μB_per_formula_unit": 4.39, "formation_energy_with_spin_orbit_eV_per_atom": -0.371, "band_gap_with_spin_orbit_eV": 0.0, "states_at_fermi_level_with_spin_orbit_per_eV_per_atom": 0.38, "dimensions_of_bonding": 3, "is_polar": false, "nearest_neighbours_Å": {"Pd–As": 2.43, "Pd–Te": 2.71, "Mn–Pd": 2.78}, "neighbours": {"Mn": "12 Pd (4 at 2.78 and 8 at 2.79 Å) [cuboctahedron]", "Pd1": "4 Mn at 2.78 Å and 8 Pd at 2.79 Å [cuboctahedron]", "Pd2": "1 As at 2.43 Å and 5 Te (1 at 2.71 and 4 at 2.79 Å) [PdAsTe₅ octahedron, angles 86 to 94°]", "Pd3": "2 As at 2.44 Å (107° apart), 6 Pd (4 at 2.78 and 2 at 2.79 Å) and 2 Mn at 2.79 Å", "As": "5 Pd (1 at 2.43 and 4 at 2.44 Å)", "Te": "5 Pd (1 at 2.71 and 4 at 2.79 Å) [TePd₅ square pyramid]"}, "shortest_distances_of_other_pairs_Å": {"Mn–Mn": 3.93}, "lowest_mixture_of_other_formulas": [{"formula": "Pd7As3", "space_group": "R-3", "share_of_atoms": 0.5, "formation_energy_eV_per_atom": -0.376, "structure_is_by_analogy": true}, {"formula": "Pd3Te2", "space_group": "R32", "share_of_atoms": 0.25, "formation_energy_eV_per_atom": -0.398, "structure_is_from": "OQMD"}, {"formula": "MnTe", "space_group": "P4/nmm", "share_of_atoms": 0.133, "formation_energy_eV_per_atom": -0.607, "structure_is_from": "our own calculations"}, {"formula": "MnPd5As", "space_group": "P4/mmm", "share_of_atoms": 0.117, "formation_energy_eV_per_atom": -0.448, "structure_is_from": "OQMD"}], "energy_above_that_mixture_meV_per_atom": 45}, "notes_on_the_results": {"notes": ["Through its 1 As and 5 Te, Pd2 shares edges with 8 Pd, and corners with 8 Pd (Pd–As/Te–Pd 126 to 172°). Through its 2 As, Pd3 shares corners with 8 Pd (Pd–As–Pd 69 to 126°). That count leaves out Mn.", "The formation energy is relative to antiferromagnetic δ-Mn (lower in r²SCAN than its usual form), fcc Pd (ferromagnetic in r²SCAN, unlike the real metal; the moments lower that metal by about 10 meV per Pd atom), black As (not its usual form) and trigonal Te.", "The MnTe in the mixture lies 49 meV per atom below its usual form, which is in space group P6_3/mmc (COD 1537607).", "The magnetic order is undecided, since the lowest states are too close to rank with confidence."]}, "run_times": {"relaxation_and_ground_state": ["The learned potential PET-OMat, first guess at the structure, which DFT may not use (12 atoms): 6 s on 4 vCPUs (AMD EPYC).", "r²SCAN single point, 3 runs (12 atoms, spin-polarised): from 13 s (243 k-points, light settings) to 15 s (49 k-points) on 4 vCPUs (AMD EPYC), summing to 42 s.", "r²SCAN single point, 7 runs (spin-polarised): from 12 s (24 atoms, 100 k-points, light settings) to 2.4 min (48 atoms, 144 k-points, light settings) on 16 vCPUs (AMD EPYC), summing to 4.5 min.", "r²SCAN relaxation, 3 runs (spin-polarised): from 18 s (12 atoms, 200 k-points, 5 steps) to 43 s (24 atoms, 200 k-points, 4 steps) on 16 vCPUs (AMD EPYC), summing to 82 s.", "r²SCAN single point with band energies (12 atoms, 400 k-points, bands at 119 k-points, spin-polarised): 31 s on 16 vCPUs (AMD EPYC).", "r²SCAN single point with density of states (12 atoms, 81 k-points, 648-point k-mesh for the density of states, spin-polarised): 11 s on 16 vCPUs (AMD EPYC).", "r²SCAN+SOC single point with density of states (12 atoms, 81 k-points, 648-point k-mesh for the density of states): 42 s on 16 vCPUs (AMD EPYC).", "Together these used 2.0 vCPU-hours."]}}